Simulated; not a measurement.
{"formula": "YPd5Ag2", "space_group": "I4/mmm", "property": "orbital make-up of the electronic states", "method": {"name": "r²SCAN, with Löwdin's projections of the states", "program": "our DFT code", "known_error": "In our tests on 61 crystals, our DFT code and VASP agreed within 0.05 eV on a centre and 1 point on a share nine times in ten, but another choice of orbitals often changes a share by 10 to 60% of itself, and typically moves a centre by 0.1 eV, or by 0.3 for an early metal's d and 0.7 for a metal's p."}, "notes": ["Our DFT code projects the states on free atoms' orbitals, made orthogonal by Löwdin's method, and our own script averages over energy, so counts and shares are approximate.", "A shell's centre is the mean energy of the middle 80% of its filled states, over all its element's atoms, and its marks are the means around their 10% and 90% points. Its count includes its share of the bonds, so a formally empty shell has one too.", "Energies are from the Fermi level, and states are counted down to −12 eV, or −17 for Y 4d. A shell may have gaps between its marks, so its centre is a mean and needn't be a level. Weight in a distant band can pull a mark far out, and the centre too.", "Densities of states are of both spins, and are converged to about 5%, except beside narrow peaks and in dips. Those at the Fermi level are averaged over about 0.1 eV, so beside a steep edge they take in its tail.", "The rest of the states lies in shells that aren't named, such as most elements' outer s, or in no orbital, as between the atoms. Most metals' empty p shells aren't projected on, so their neighbours' counts and shares take in part of that weight.", "The d shell of Y is wide enough to take in part of the neighbours' states, so its weight in the filled states and at the Fermi level can be too high."], "values": {"filled_shells": {"Y 4d": {"electrons_per_atom": 1.9, "centre_eV": -2.77, "lower_mark_eV": -4.3, "upper_mark_eV": -0.9}, "Pd 4d": {"electrons_per_atom": 9.4, "centre_eV": -2.3, "lower_mark_eV": -4.1, "upper_mark_eV": -0.8}, "Ag 4d": {"electrons_per_atom": 9.8, "centre_eV": -4.29, "lower_mark_eV": -5.3, "upper_mark_eV": -2.2}}, "states_at_the_fermi_level_per_eV_per_atom": 0.33, "mean_states_per_eV_per_atom_in_ranges_from_the_fermi_level": {"−1.5 to 0 eV": 1.31, "−0.3 to 0 eV": 0.49, "0 to 0.3 eV": 0.21, "0 to 1.5 eV": 0.28}, "shares_at_the_fermi_level_percent": {"Pd 4d": 46, "Y 4d": 12, "Ag 4d": 4, "the rest": 37}, "states_at_the_fermi_level_per_eV_per_atom_of_its_element": {"Y 4d": 0.32, "Pd 4d": 0.24, "Ag 4d": 0.057}}, "structure": {"cell": {"a": 4.114, "c": 15.732}, "sites": [["Y", "2a", 0, 0, 0], ["Pd", "2b", 0, 0, 0.5], ["Pd", "8g", 0, 0.5, 0.1272], ["Ag", "4e", 0, 0, 0.2507]], "relaxed_in": "r²SCAN", "starting_structure": "a calculated one from the Alexandria database"}, "ground_state": {"method": "r²SCAN", "program": "our DFT code", "energy_above_hull_meV_per_atom": 8, "magnetic_order": "none"}, "notes_on_the_results": {"notes": ["Within 1.5 eV of the Fermi level the density of states, per eV and atom and averaged over about 0.1 eV, is highest (2.41) at −1.40 eV. Within 1.5 eV of the Fermi level it is lowest (0.14) at +0.45 eV."]}, "run_times": {"this_property": ["Our DFT code, r²SCAN single point with density of states (8 atoms, 9×9×9 k-mesh, 17×17×17 k-mesh for the density of states): 24 s on 16 vCPUs (AMD EPYC)."]}}